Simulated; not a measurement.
{"formula": "AgPS3", "space_group": "C2/m", "property": "spin–orbit splittings at the band edges", "method": {"name": "r²SCAN with spin–orbit coupling", "program": "dft", "known_error": "In our tests on 11 semiconductors with no atom heavier than tellurium, r²SCAN's split-off energies were typically 5% under the measured ones (in Carrier and Wei, arXiv:cond-mat/0403409), while its gaps are usually too narrow, and its spin splittings have had only one test against measurement (Sakano et al., arXiv:1205.3005)."}, "notes": ["The bands, and so the gap, were made self-consistent with spin–orbit coupling, with no atom moved.", "The crystal has an inversion, which with time reversal keeps every level twofold, so no band's spins are split.", "Coordinates of k are in the reciprocal axes of the conventional cell.", "The remaining notes are on the crystal's structure and ground state.", "r²SCAN puts Cu's and Ag's filled d levels too high, so such a compound's gap is typically 0.6 to 1.1 eV too narrow, and can close."], "structure": {"cell": {"a": 11.251, "b": 7.016, "c": 7.069, "beta": 127.06}, "sites": [["Ag", "4g", 0, 0.2297, 0], ["P", "4i", 0.1524, 0, 0.7161], ["S", "4h", 0, 0.2216, 0.5], ["S", "4i", 0.2, 0, 1.0396], ["S", "4i", 0.3228, 0, 0.6987]], "relaxed_in": "r²SCAN", "starting_structure": "a calculated one from the Alexandria database"}, "values": {"r²SCAN_gap_without_the_coupling_eV": 1.57, "r²SCAN_gap_with_the_coupling_eV": 1.56, "valence_top_at": "near k = (0.04, 0.19, −0.24)", "conduction_bottom_at": "zone-boundary point k = (1, 0, −0.5)", "valence_spin_splitting_meV": 0, "valence_spin_splitting_coefficient_α_eV_Å": 0, "conduction_spin_splitting_meV": 0, "conduction_spin_splitting_coefficient_α_eV_Å": 0}, "ground_state": {"method": "r²SCAN", "program": "dft", "energy_above_hull_meV_per_atom": 6, "magnetic_order": "none"}, "notes_on_the_results": {"notes": ["Without the coupling, neither edge is a threefold level that lies clear of the other bands, so no split-off energy is given."]}, "run_times": {"this_property": ["r²SCAN+SOC single point with band energies (10 atoms, 48 k-points, with a search for the band edges over many further k-points): 8 s on 16 vCPUs (AMD EPYC)."]}}